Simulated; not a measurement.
{"material": "amorphous SiO₂/largely crystalline HfO₂ with an oxide layer of 75% Ba and 25% Sc", "family": "dipole layers between amorphous silica and largely crystalline hafnia", "design": {"dopant": "Ba", "codopant": "Sc", "share": 25}, "added_cations_1e14_per_cm2": {"Ba": 5.44, "Sc": 1.81}, "method": "Learned potentials made this structure. NEP89 quenched the two films, and PET-MAD relaxed them, and then, with every mass set to 25 u, melted the middle of the stack at 5000 K, held it at 3200 K for 4.5 ps, cooled it to 1400 K in 9 ps and then to 100 K, and relaxed it. r²SCAN at 500 eV (PAW, Γ point, dipole correction) then relaxed it for up to 12 steps, towards 0.12 eV/Å. Atoms tagged 0 stayed where the potentials put them, and those tagged 2 moved as one body. The undoped stacks' and crystalline oxides' values were calculated beforehand in the DFT code, with the same PAW files. A threshold shift is the vacuum step of a blank, which is the same stack with a layer of HfO₂, less this stack's.", "check_against_measurements": "This method missed its check: for six elements, differences between mean shifts were 0.32 V off, where 0.25 was allowed and predicting no change gives 0.44. That supports a large change's direction, and not its size. The other quantities are unchecked. No measured shift was compared for Ba. Measured with Sc alone, in other stacks: −0.05 V for a whole film of its oxide, with fixed charge taken out (Adachi et al., ECS Transactions 11(4), 157, 2007).", "limits": "There is no silicon channel, gate metal or fixed charge, and the layer was put at the interface by hand. The potentials have no explicit long-range electrostatics. PET-MAD's energies favour large dipoles more than r²SCAN's do, so it probably exaggerates differences between layers. The slab's free faces can set its gap. The melt's height is fixed by an assumed volume for each oxide, which the added thickness mostly repeats.", "note": "This is one small glass. Its step scatters from glass to glass by 0.6 to 1.2 V, depending on the layer, so only the mean of many is a prediction. A state's shares are as the DFT code divides it among the atoms, and another division would give other shares.", "zero_of_the_shifts": "The blank only adds HfO₂ to HfO₂, which should shift nothing, yet its vacuum step lies 0.26 ± 0.05 V from that of the stack with no layer, for an unknown cause. So the zero of these shifts is unsure by about that much, and those from the blank were mostly more negative than the measured ones.", "threshold_shift_of_all_cells_V": {"mean": -1.13, "standard_error": 0.088, "cells": 126, "mean_from_the_stack_with_no_layer": -0.873}, "r2SCAN": {"vacuum_step_hafnia_less_silica_eV": -0.263, "slab_gap_eV": 3.983, "highest_filled_state_shares": {"O": 0.94, "Si": 0.0, "Hf": 0.03, "Ba": 0.02, "Sc": 0.01}, "lowest_empty_state_shares": {"O": 0.47, "Si": 0.07, "Hf": 0.02, "Ba": 0.44, "Sc": 0.0}, "threshold_shift_V": -1.359, "largest_force_left_eV_per_angstrom": 0.086, "dopants": {"Ba": {"effective_coordination_number": 4.36, "oxygen_bond_angstrom": 2.663, "share_of_its_oxygens_on_Si": 0.38, "share_of_its_oxygens_on_Hf": 0.62}, "Sc": {"effective_coordination_number": 5.19, "oxygen_bond_angstrom": 2.054, "share_of_its_oxygens_on_Si": 0.09, "share_of_its_oxygens_on_Hf": 0.82}}, "Si_O_Si_bridges": 45, "oxygens_on_one_Si": 6, "O_O_bonds": 0}, "structure_from_the_learned_potentials": {"cell_angstrom": [10.5, 10.5, 29.0], "elements": "O Si O Si O O O Si Si Si Si O O O O O O O Si O O O O O O O O Si Si O O O Si Si Si Si O O O O O Si O Si Si O O Si O O O Si Si Si O O Si O O O O O O O O O O Si Si O O Si O O O O Hf O Hf O Hf O O O O O O O Hf O O O O Hf O Hf Hf Hf Hf Hf O O O O O O O O Hf Hf O O O O O O O O Hf Hf O O Hf O Hf O O Hf O Hf O Hf O O Hf O Hf O Hf Hf O Hf O O O O Ba O Ba Sc O Ba Sc O O Ba O O Ba Ba O", "tags": "11100011011101111000110011011101001011001111000111100000000100000100000112211211111112122112122122112222121111211122211212222222211211212212112211111111111111111", "positions_angstrom": [[8.73, 6.891, 11.719], [5.214, 2.413, 13.757], [7.036, 2.469, 9.954], [8.991, 2.382, 6.164], [5.299, 9.043, 7.063], [9.316, 6.219, 5.078], [2.123, 3.88, 12.104], [8.766, 0.347, 11.301], [4.609, 7.704, 7.646], [2.125, 5.244, 11.136], [7.437, 2.871, 11.503], [1.725, 10.37, 10.079], [9.418, 9.768, 7.426], [8.696, 1.915, 11.931], [6.912, 5.545, 9.327], [3.386, 6.114, 11.484], [4.436, 5.095, 9.293], [3.86, 3.095, 7.951], [1.38, 1.75, 6.523], [6.755, 5.609, 5.071], [7.017, 9.703, 16.554], [4.929, 7.617, 9.261], [10.026, 8.776, 5.077], [5.055, 3.831, 5.812], [7.772, 4.443, 11.689], [8.855, 0.668, 9.655], [8.08, 2.36, 7.518], [5.504, 6.149, 9.855], [10.002, 6.765, 10.681], [2.379, 9.44, 12.458], [10.437, 7.407, 7.276], [7.43, 10.057, 11.632], [5.292, 5.45, 5.744], [2.692, 6.386, 6.095], [2.619, 0.918, 9.251], [8.342, 5.941, 8.704], [10.449, 4.048, 18.068], [9.6, 5.586, 9.61], [0.071, 2.704, 6.436], [8.96, 0.892, 5.46], [2.007, 4.533, 9.639], [2.663, 2.362, 11.914], [0.792, 6.163, 11.425], [1.305, 10.31, 11.699], [9.948, 10.167, 5.927], [8.339, 5.241, 7.263], [8.464, 3.611, 5.245], [7.684, 1.454, 8.833], [10.163, 10.127, 11.808], [5.702, 1.212, 14.698], [6.162, 2.588, 12.447], [4.161, 2.634, 6.429], [5.199, 0.071, 7.578], [8.218, 5.172, 5.644], [0.951, 0.298, 5.925], [2.693, 2.35, 5.758], [10.4, 7.28, 5.645], [2.547, 5.174, 7.188], [3.906, 0.121, 8.556], [10.278, 8.146, 9.784], [8.208, 7.57, 8.545], [5.4, 6.366, 7.111], [3.919, 6.022, 5.061], [6.625, 0.3, 8.286], [1.715, 1.569, 8.086], [3.216, 1.941, 10.413], [4.995, 1.237, 6.452], [9.597, 8.398, 8.275], [3.162, 4.442, 8.516], [3.12, 7.67, 6.989], [1.366, 6.71, 5.243], [7.421, 5.974, 12.141], [5.458, 2.834, 20.296], [1.791, 9.768, 23.935], [1.792, 6.27, 23.939], [8.163, 9.924, 19.997], [4.056, 4.343, 19.795], [1.79, 2.767, 23.935], [6.808, 2.811, 18.586], [2.218, 7.746, 19.053], [6.73, 9.758, 18.534], [10.169, 6.268, 20.158], [2.707, 4.689, 18.291], [7.467, 7.75, 18.991], [1.389, 1.413, 12.215], [4.196, 4.52, 21.926], [6.942, 6.097, 13.666], [9.446, 4.525, 21.924], [2.942, 8.018, 23.511], [5.376, 9.741, 20.281], [0.173, 9.732, 20.284], [9.45, 8.017, 21.926], [5.304, 5.803, 16.284], [2.939, 1.018, 23.508], [6.717, 1.02, 22.122], [3.866, 4.236, 16.45], [0.356, 9.768, 22.406], [5.607, 6.269, 22.41], [4.018, 8.194, 19.684], [9.243, 8.126, 19.822], [9.443, 1.024, 21.923], [1.471, 4.52, 22.121], [9.483, 9.772, 23.874], [9.481, 2.772, 23.875], [7.584, 4.858, 18.952], [9.484, 6.269, 23.881], [3.77, 2.011, 13.047], [5.055, 3.789, 14.612], [1.295, 9.507, 18.363], [1.497, 2.787, 18.405], [6.721, 4.521, 22.12], [5.22, 4.201, 18.18], [10.043, 8.416, 18.038], [1.642, 9.249, 16.477], [4.193, 1.019, 21.925], [7.044, 6.269, 23.938], [4.234, 9.77, 23.883], [8.055, 1.093, 18.102], [7.299, 4.891, 15.377], [8.188, 1.02, 23.507], [5.161, 8.196, 18.055], [4.234, 6.267, 23.879], [8.193, 8.019, 23.51], [1.476, 8.019, 22.119], [2.939, 4.517, 23.509], [7.04, 2.771, 23.936], [6.724, 8.018, 22.121], [5.603, 2.771, 22.409], [7.042, 9.768, 23.936], [9.42, 1.026, 19.719], [8.996, 4.411, 14.691], [5.604, 9.768, 22.41], [0.226, 2.772, 20.285], [8.225, 2.676, 20.036], [0.354, 2.77, 22.406], [9.038, 0.764, 15.108], [8.191, 4.52, 23.509], [1.468, 1.019, 22.119], [6.347, 6.304, 18.012], [0.356, 6.27, 22.41], [2.922, 2.6, 19.809], [9.385, 4.398, 19.761], [4.198, 8.025, 21.928], [4.23, 2.769, 23.878], [3.138, 10.149, 18.987], [0.494, 0.996, 18.304], [0.958, 6.285, 17.198], [6.022, 6.548, 11.377], [5.047, 9.603, 11.293], [4.269, 1.044, 19.858], [2.687, 2.497, 16.73], [9.249, 8.842, 15.502], [7.418, 1.128, 16.006], [7.832, 6.316, 16.627], [7.119, 3.161, 16.57], [4.149, 6.443, 13.827], [5.528, 1.071, 18.247], [2.608, 5.293, 15.479], [3.88, 10.5, 16.246], [0.049, 2.621, 14.425], [4.942, 6.274, 20.021]]}, "structure_after_r2SCAN": {"cell_angstrom": [10.5, 10.5, 29.0], "elements": "O Si O Si O O O Si Si Si Si O O O O O O O Si O O O O O O O O Si Si O O O Si Si Si Si O O O O O Si O Si Si O O Si O O O Si Si Si O O Si O O O O O O O O O O Si Si O O Si O O O O Hf O Hf O Hf O O O O O O O Hf O O O O Hf O Hf Hf Hf Hf Hf O O O O O O O O Hf Hf O O O O O O O O Hf Hf O O Hf O Hf O O Hf O Hf O Hf O O Hf O Hf O Hf Hf O Hf O O O O Ba O Ba Sc O Ba Sc O O Ba O O Ba Ba O", "tags": "11100011011101111000110011011101001011001111000111100000000100000100000112211211111112122112122122112222121111211122211212222222211211212212112211111111111111111", "positions_angstrom": [[8.73, 6.882, 11.683], [5.148, 2.307, 13.607], [7.028, 2.478, 9.902], [8.991, 2.382, 6.164], [5.299, 9.043, 7.063], [9.316, 6.219, 5.078], [2.116, 3.872, 12.069], [8.747, 0.34, 11.29], [4.609, 7.704, 7.646], [2.13, 5.243, 11.13], [7.413, 2.871, 11.452], [1.718, 10.33, 10.043], [9.418, 9.768, 7.426], [8.658, 1.909, 11.898], [6.902, 5.568, 9.317], [3.397, 6.113, 11.45], [4.445, 5.086, 9.273], [3.86, 3.095, 7.951], [1.38, 1.75, 6.523], [6.755, 5.609, 5.071], [6.824, 9.509, 16.252], [4.902, 7.621, 9.255], [10.026, 8.776, 5.077], [5.055, 3.831, 5.812], [7.735, 4.44, 11.643], [8.85, 0.658, 9.641], [8.08, 2.36, 7.518], [5.485, 6.158, 9.857], [10.014, 6.754, 10.662], [2.368, 9.47, 12.434], [10.437, 7.407, 7.276], [7.418, 10.039, 11.61], [5.292, 5.45, 5.744], [2.692, 6.386, 6.095], [2.606, 0.896, 9.238], [8.342, 5.941, 8.704], [10.258, 3.912, 17.734], [9.611, 5.579, 9.589], [0.071, 2.704, 6.436], [8.96, 0.892, 5.46], [2.002, 4.54, 9.626], [2.594, 2.351, 11.856], [0.793, 6.156, 11.418], [1.272, 10.302, 11.658], [9.948, 10.167, 5.927], [8.339, 5.241, 7.263], [8.464, 3.611, 5.245], [7.687, 1.448, 8.823], [10.14, 10.101, 11.765], [5.634, 1.023, 14.423], [6.086, 2.568, 12.308], [4.161, 2.634, 6.429], [5.199, 0.071, 7.578], [8.218, 5.172, 5.644], [0.951, 0.298, 5.925], [2.693, 2.35, 5.758], [10.4, 7.28, 5.645], [2.547, 5.174, 7.188], [3.906, 0.121, 8.556], [10.292, 8.137, 9.768], [8.208, 7.57, 8.545], [5.4, 6.366, 7.111], [3.919, 6.022, 5.061], [6.625, 0.3, 8.286], [1.715, 1.569, 8.086], [3.18, 1.942, 10.367], [4.995, 1.237, 6.452], [9.597, 8.398, 8.275], [3.162, 4.442, 8.516], [3.12, 7.67, 6.989], [1.366, 6.71, 5.243], [7.412, 5.972, 12.097], [5.291, 2.682, 19.972], [1.616, 9.623, 23.602], [1.617, 6.125, 23.606], [8.008, 9.771, 19.699], [3.895, 4.188, 19.47], [1.614, 2.623, 23.603], [6.649, 2.643, 18.286], [2.041, 7.609, 18.718], [6.565, 9.603, 18.252], [10.001, 6.123, 19.816], [2.532, 4.571, 17.989], [7.312, 7.619, 18.699], [1.308, 1.415, 12.122], [4.021, 4.376, 21.593], [6.96, 6.126, 13.621], [9.27, 4.381, 21.592], [2.767, 7.874, 23.178], [5.203, 9.607, 19.951], [0.019, 9.591, 19.937], [9.274, 7.873, 21.593], [5.209, 5.715, 16.039], [2.763, 0.874, 23.175], [6.542, 0.876, 21.789], [3.704, 4.156, 16.176], [0.181, 9.623, 22.073], [5.432, 6.125, 22.077], [3.831, 8.058, 19.361], [9.104, 7.991, 19.49], [9.267, 0.88, 21.59], [1.296, 4.376, 21.788], [9.307, 9.627, 23.541], [9.305, 2.628, 23.543], [7.38, 4.696, 18.704], [9.309, 6.125, 23.548], [3.7, 1.902, 12.939], [4.985, 3.649, 14.483], [1.136, 9.367, 18.001], [1.32, 2.673, 18.098], [6.546, 4.377, 21.787], [5.045, 4.001, 17.845], [9.874, 8.293, 17.683], [1.569, 9.087, 16.145], [4.017, 0.875, 21.593], [6.868, 6.125, 23.606], [4.058, 9.626, 23.55], [7.896, 0.897, 17.806], [7.287, 4.732, 15.198], [8.013, 0.876, 23.174], [4.994, 8.065, 17.756], [4.058, 6.123, 23.546], [8.017, 7.874, 23.177], [1.301, 7.875, 21.787], [2.763, 4.373, 23.177], [6.865, 2.627, 23.604], [6.548, 7.874, 21.789], [5.428, 2.626, 22.076], [6.867, 9.624, 23.603], [9.271, 0.866, 19.394], [8.979, 4.307, 14.473], [5.429, 9.624, 22.078], [0.071, 2.641, 19.943], [8.076, 2.512, 19.711], [0.178, 2.626, 22.074], [8.906, 0.513, 14.833], [8.015, 4.376, 23.176], [1.292, 0.874, 21.786], [6.195, 6.174, 17.773], [0.18, 6.126, 22.077], [2.761, 2.459, 19.472], [9.207, 4.256, 19.444], [4.023, 7.881, 21.596], [4.055, 2.625, 23.545], [2.971, 10.012, 18.644], [0.351, 0.868, 17.956], [0.745, 6.142, 16.866], [6.014, 6.557, 11.362], [5.012, 9.719, 11.287], [4.096, 0.902, 19.535], [2.489, 2.426, 16.374], [8.945, 8.529, 15.145], [7.31, 0.922, 15.742], [7.784, 6.133, 16.456], [7.085, 2.978, 16.297], [4.127, 6.637, 13.814], [5.365, 0.929, 17.916], [2.536, 5.307, 15.194], [3.733, 10.41, 15.967], [-0.037, 2.398, 14.438], [4.788, 6.128, 19.67]]}, "run_times": ["melt and quench of 2 cells with the learned potential PET-MAD, 64 runs (161 atoms): 2,143 to 4,355 s each on 4 vCPUs (AMD EPYC, Intel Xeon).", "r²SCAN relaxation, 127 runs (161 atoms): 105 to 1,159 s each on 16 vCPUs (AMD EPYC, Intel Xeon).", "HSE06 single point, 4 runs (161 atoms): 403 to 1,160 s each on 16 vCPUs (AMD EPYC, Intel Xeon)."]}